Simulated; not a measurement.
{"formula": "ScP3O9", "space_group": "Cc", "property": "surface energy and band edges", "of": {"face": "(2 0 1)", "terminations": ["2 O (out of PO4), with half a plane of O at 0.23 Å, P at 0.85 Å, P at 1.44 Å, PO4 at 1.74 Å and 2 O at 2.01 Å beneath it as cut", "2 O, with O at 0.17 Å, Sc at 0.32 Å, half a plane of O at 0.51 Å, PO2 (out of PO4) at 0.79 Å and P at 1.07 Å beneath it as cut"]}, "method": {"name": "r²SCAN on a slab", "program": "dft"}, "notes": ["The cut isn't flat, but goes round some atoms.", "The cut breaks 7.2 Sc–O (2.08 to 2.11 Å) and 1.0 P–O (1.58 Å) bonds per nm², for the two new faces together.", "The slab's two sides differ, so its energy and stress are their means, and any pair of numbers is in the order of the terminations.", "The slab is bare and stoichiometric. A learned potential (PET-OMat) chose its cut.", "The remaining notes are on the crystal's structure and ground state.", "The gap in r²SCAN is typically 20 to 30% too narrow, by our tests."], "caution": "Some of these results are doubtful; see the notes after them.", "values": {"mean_surface_energy_J_per_m2": null, "ionisation_energy_eV": null, "electron_affinity_eV": null}, "structure": {"cell": {"a": 13.619, "b": 6.569, "c": 9.718, "beta": 127.13}, "sites": [["Sc", "4a", 0, 0.2358, 0], ["P", "4a", 0.1439, 0.1044, 0.829], ["P", "4a", 0.2417, 0.4329, 0.7285], ["P", "4a", 0.3543, 0.0851, 0.6691], ["O", "4a", 0.0397, 0.1228, 0.8393], ["O", "4a", 0.1285, 0.0444, 0.2018], ["O", "4a", 0.1536, 0.4182, 0.0952], ["O", "4a", 0.1709, 0.323, 0.7908], ["O", "4a", 0.2599, 0.2615, 0.6295], ["O", "4a", 0.2692, 0.067, 0.0145], ["O", "4a", 0.3621, 0.4905, 0.3824], ["O", "4a", 0.3974, 0.0217, 0.3318], ["O", "4a", 0.4488, 0.1678, 0.653]], "relaxed_in": "r²SCAN", "starting_structure": "a calculated one from the Materials Cloud three-dimensional crystals database, as copied in the data set Massive Atomic Diversity", "slab": {"atoms": 130, "thickness_A": 17.8, "surface_cell": {"a": 6.57, "b": 15.21, "gamma": 77.5}}}, "ground_state": {"method": "r²SCAN", "program": "dft", "energy_above_hull_meV_per_atom": 8, "magnetic_order": "none"}, "notes_on_the_results": {"notes": ["As cut, the slab has an electric field inside, from a polar cut or from charge that passes between its sides, and it wasn't relaxed. Another termination of this face needn't have one. Such a field tilts a slab's levels, and makes its energy depend on its thickness. So its figures are unreliable, and none is given as a value.", "The remaining notes are on the crystal's structure and ground state.", "The crystal lies 8 meV per atom above another structure of this formula, one from the Materials Project in space group I-43d."], "on_the_method": {"known_error": "None applies, since it gives no value."}}, "run_times": {"this_property": ["The learned potential PET-OMat, first guess at the structure, which DFT may not use (26 atoms): 10 s on 4 vCPUs (AMD EPYC).", "The learned potential PET-OMat, screening and relaxations of candidate slabs, 7 runs: from 2.6 min (at most 128 atoms, 1 face) to 16 min (at most 128 atoms, 12 faces) on 16 vCPUs, summing to 39 min.", "r²SCAN single point, 18 runs: from 22 s (78 atoms, 9 k-points, cell with vacuum) to 12 min (130 atoms, 36 k-points, cell with vacuum) on 16 vCPUs, summing to 65 min.", "r²SCAN single point, 6 runs (26 atoms): from 22 s to 59 s (both of those: 42 k-points) on 4 vCPUs, summing to 3.5 min.", "r²SCAN single point with band energies, 2 runs (26 atoms, bands at 1 k-point): 14 s (18 k-points) and 19 s (30 k-points) on 4 vCPUs (Intel Xeon).", "HSE06 single point with band energies (26 atoms, 18 k-points, bands at 2 k-points): 23 s on 16 vCPUs (AMD EPYC).", "Together these used 28 vCPU-hours.", "These runs were for 6 cuts of its faces together."]}}